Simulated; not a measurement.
{"formula": "Ac2SiO4(CO3)", "space_group": "P-1", "property": "electric field gradients and quadrupole couplings", "method": {"name": "r²SCAN", "program": "dft", "known_error": "In our tests on 74 crystals, 83 quadrupole couplings of various elements lay typically 10% from the measured ones, and within 25% four times in five, though small ones can be far off."}, "notes": ["The gradients are for atoms at rest. Vzz is the tensor's principal value of largest size. A coupling is the size of eQVzz/h, for the isotope's tabulated quadrupole moment Q (Stone, IAEA, INDC(NDS)-0833, 2021). A site's number counts its element's sites in the structure's order.", "We haven't compared a gradient at Ac1 and Ac2 with measurement, so the known error doesn't cover it.", "The values leave out spin–orbit coupling.", "The remaining notes are on the crystal's structure and ground state.", "The gap in r²SCAN is typically 20 to 30% too narrow, by our tests."], "caution": "Some of these results are doubtful; see the notes after them.", "values": {"sites": {"Ac1": {"Vzz_1e21_V_per_m2": 15.1, "asymmetry": 0.39}, "Ac2": {"Vzz_1e21_V_per_m2": -24.0, "asymmetry": 0.9}, "Si": {"Vzz_1e21_V_per_m2": 1.6, "asymmetry": 0.84}, "C": {"Vzz_1e21_V_per_m2": 3.05, "asymmetry": 0.06}, "O1": {"Vzz_1e21_V_per_m2": 3.78, "asymmetry": 0.09, "Vzz_axis": "towards a neighbouring Si", "isotope": "17O", "quadrupole_coupling_size_MHz": 2.34, "highest_NQR_line_MHz": 0.701}, "O2": {"Vzz_1e21_V_per_m2": 4.47, "asymmetry": 0.41, "Vzz_axis": "towards a neighbouring Si", "isotope": "17O", "quadrupole_coupling_size_MHz": 2.77, "highest_NQR_line_MHz": 0.806}, "O3": {"Vzz_1e21_V_per_m2": -11.7, "asymmetry": 0.99, "isotope": "17O", "quadrupole_coupling_size_MHz": 7.25, "highest_NQR_line_MHz": 1.92}, "O4": {"Vzz_1e21_V_per_m2": 3.77, "asymmetry": 0.34, "Vzz_axis": "towards a neighbouring Si", "isotope": "17O", "quadrupole_coupling_size_MHz": 2.34, "highest_NQR_line_MHz": 0.685}, "O5": {"Vzz_1e21_V_per_m2": 4.46, "asymmetry": 0.21, "Vzz_axis": "towards a neighbouring Si", "isotope": "17O", "quadrupole_coupling_size_MHz": 2.76, "highest_NQR_line_MHz": 0.821}, "O6": {"Vzz_1e21_V_per_m2": 12.4, "asymmetry": 0.85, "Vzz_axis": "towards a neighbouring C", "isotope": "17O", "quadrupole_coupling_size_MHz": 7.66, "highest_NQR_line_MHz": 2.08}, "O7": {"Vzz_1e21_V_per_m2": -12.8, "asymmetry": 0.98, "isotope": "17O", "quadrupole_coupling_size_MHz": 7.89, "highest_NQR_line_MHz": 2.09}}}, "structure": {"cell": {"a": 6.861, "b": 6.936, "c": 7.236, "alpha": 117.04, "beta": 94.55, "gamma": 90.36}, "sites": [["Ac", "2i", 0.0934, 0.2565, 0.283], ["Ac", "2i", 0.3587, 0.221, 0.7827], ["Si", "2i", 0.1499, 0.7595, 0.2296], ["C", "2i", 0.3996, 0.6919, 0.7354], ["O", "2i", 0.0136, 0.1581, 0.8972], ["O", "2i", 0.0254, 0.6555, 0.3491], ["O", "2i", 0.2784, 0.8371, 0.751], ["O", "2i", 0.2824, 0.9819, 0.3874], ["O", "2i", 0.2996, 0.5946, 0.0775], ["O", "2i", 0.3497, 0.4911, 0.6211], ["O", "2i", 0.4309, 0.2475, 0.162]], "relaxed_in": "r²SCAN", "starting_structure": "a guess, made by putting other elements into another crystal's structure, and relaxing or resizing it with learned potentials"}, "ground_state": {"method": "r²SCAN", "program": "dft", "energy_above_hull_meV_per_atom": 0, "magnetic_order": "none"}, "notes_on_the_results": {"notes": ["By Löwdin's projections, O3's p orbital along the axis of Vzz holds 1.78 electrons, and the two across it 1.51 each on average; O6's p orbital along the axis of Vzz holds 1.41 electrons, and the two across it 1.71 each on average; O7's p orbital along the axis of Vzz holds 1.80 electrons, and the two across it 1.51 each on average. These counts move charge from anions to cations, so they compare only between sites with like neighbours, and to about 0.03 electron. In our tests such counts followed large changes of a gradient, but not always those of about 10%.", "Where the asymmetry is near 1, Vzz's sign and axis say little."]}, "run_times": {"this_property": ["r²SCAN single point with electric field gradients (22 atoms, 140 k-points): 13 s on 16 vCPUs (AMD EPYC).", "r²SCAN single point (22 atoms, 140 k-points): 67 s on 16 vCPUs (Intel Xeon).", "Together these used 21 vCPU-minutes."]}}